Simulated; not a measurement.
{"material": "amorphous Sb₃₅Ge₁₅Se₅₀", "nominal_atomic_percent": {"Ge": 15.0, "Sb": 35.0, "Se": 50.0}, "how_its_cells_were_made": "A learned potential (a NEP) cooled 6 melts of about 100 atoms (starting temperature 1200 K) at 0.7 K/ps, under 0.3 GPa, and another, PET-MAD, annealed them. VASP, in r²SCAN+rVV10 without spin, then relaxed each glass's atoms and volume at 0 K. The melts were cooled under a load, which was chosen to bring six trial glasses near their measured densities. So fast a quench leaves more disorder than a real glass has, and the composition may really crystallise or unmix.", "cell": "Number 5 of 6. One cell's values scatter about the glass's.", "atoms_in_the_cell": {"Ge": 15, "Sb": 34, "Se": 49}, "structure": {"method": "A learned potential's quench, last relaxed in r²SCAN+rVV10 by our DFT code.", "cubic_cell_side_angstrom": 14.361, "positions_angstrom": {"Ge": [[12.28, 10.51, 0.63], [7.68, 6.78, 1.04], [4.16, 12.5, 14.28], [5.16, 2.99, 4.59], [4.07, 10.88, 9.22], [4.73, 5.67, 2.42], [5.19, 3.06, 11.92], [1.62, 6.89, 7.77], [9.99, 0.95, 7.84], [5.79, 6.85, 4.48], [11.73, 12.06, 8.18], [4.38, 8.74, 1.06], [6.55, 10.06, 6.39], [12.77, 2.99, 0.21], [13.42, 5.96, 5.48]], "Sb": [[5.87, 6.92, 8.42], [9.77, 5.09, 3.8], [8.94, 9.34, 9.25], [10.13, 5.02, 9.36], [8.3, 0.48, 4.55], [2.01, 13.94, 4.52], [13.7, 5.24, 1.28], [3.16, 0.61, 10.38], [12.5, 14.19, 4.72], [3.15, 7.67, 11.45], [14.26, 3.99, 3.81], [12.29, 0.44, 10.94], [11.29, 1.33, 1.66], [8.41, 12.81, 13.36], [11.76, 2.61, 4.21], [0.06, 12.3, 8.06], [9.97, 12.08, 2.33], [11.26, 6.7, 1.89], [1.26, 4.42, 11.12], [14.3, 8.5, 2.85], [5.8, 13.71, 12.42], [9.13, 3.13, 13.23], [8.08, 7.93, 6.92], [2.06, 0.94, 0.83], [6.12, 13.35, 5.68], [6.61, 11.05, 3.88], [7.38, 4.63, 9.36], [0.04, 11.0, 12.38], [10.32, 12.71, 10.38], [1.78, 10.76, 2.52], [12.78, 8.55, 9.02], [1.94, 3.38, 6.57], [6.77, 8.28, 10.82], [0.13, 0.45, 6.63]], "Se": [[9.65, 6.34, 14.14], [12.89, 10.76, 2.93], [10.55, 13.4, 6.44], [4.27, 9.68, 7.17], [9.18, 10.9, 4.44], [3.53, 3.69, 2.99], [1.53, 11.44, 5.01], [3.09, 5.64, 9.68], [8.1, 7.35, 3.34], [11.98, 1.87, 8.73], [9.92, 0.57, 13.04], [6.55, 4.7, 5.43], [0.1, 1.74, 13.49], [8.71, 2.35, 6.43], [0.3, 14.3, 2.53], [3.36, 10.19, 13.86], [11.61, 3.71, 12.6], [1.56, 2.28, 9.1], [5.86, 10.79, 10.75], [13.67, 8.9, 14.06], [2.15, 9.67, 10.04], [6.62, 8.78, 0.26], [7.69, 13.07, 1.47], [10.57, 7.46, 10.24], [7.29, 11.98, 7.58], [3.93, 9.4, 3.29], [12.76, 12.51, 13.77], [9.96, 10.07, 0.62], [11.08, 6.44, 5.64], [11.44, 9.87, 7.19], [14.0, 5.24, 7.73], [5.88, 1.59, 13.73], [0.81, 6.93, 12.12], [3.08, 5.64, 6.21], [8.59, 0.11, 9.5], [0.11, 8.12, 5.43], [3.21, 6.7, 0.83], [4.1, 1.84, 6.36], [12.34, 10.35, 10.85], [2.12, 13.41, 13.42], [2.99, 3.33, 12.78], [0.17, 13.41, 10.42], [9.22, 2.88, 1.44], [4.07, 13.18, 2.15], [6.4, 5.08, 11.81], [6.44, 4.8, 0.99], [3.5, 13.11, 8.47], [5.32, 2.01, 9.81], [6.4, 1.58, 3.17]]}}, "density": {"method": "The volume that VASP's r²SCAN+rVV10 gave after the learned potential's quench.", "known_error": "It was about 4% under the measured density in 32 chalcogenide glasses and films.", "g_per_cm3": 5.1}, "thermal_conductivity": {"method": "Calculated by the harmonic theory of Allen and Feldman, in r²SCAN+rVV10 without spin, by our plane-wave PAW DFT code. That relaxed the cell's atoms again at its volume, to 0.003 eV/Å, and found its force constants by perturbation theory, at 300 eV and Γ. They were interpolated to 4×4×4 wavevectors, with the long-ranged forces of the Born charges. A mode's diffusivity sums its couplings to the others by the heat flux, and we gave that sum's delta function a Gaussian's standard deviation of 0.36 meV, which is four spacings of the lower half of the modes. The modes have Bose–Einstein statistics, and the structure is frozen at every temperature. Anharmonicity, the long free paths of sound waves, any electrons' heat and a film's interfaces are left out.", "known_error": "It usually reads low, and it failed its check on changes. For about 35 chalcogenide glasses and films at room temperature, it gave a median of about 0.75 of the measured value, and 0.6 to 1.15 for eight in ten. Most bulk selenides read about 0.7, as did Ge₂Sb₂Te₅, the best-measured film, while one laboratory's films and two Te-rich glasses mostly read high. It followed the changes among bulk Ge–Ga–Se glasses, but among like tellurides it did worse than assuming none. Other temperatures are unchecked, and many such glasses soften or crystallise below 600 K.", "cautions": ["Some of these results are doubtful; see the notes after them."], "at_300_k_w_per_m_k": 0.151, "along_x_y_and_z_at_300_k_w_per_m_k": [0.151, 0.156, 0.146], "by_temperature_w_per_m_k": {"100 K": 0.139, "150 K": 0.146, "200 K": 0.149, "250 K": 0.15, "300 K": 0.151, "400 K": 0.152, "500 K": 0.152, "600 K": 0.153}, "notes_on_the_results": {"cautions": ["In this cell, some interpolated modes away from Γ are imaginary, and are left out."]}}, "dielectric_response": {"method": "Perturbation theory in r²SCAN+rVV10 by our DFT code, on one shifted k-point, with the ions' part from the harmonic modes at Γ. One soft mode can dominate that part in a cell.", "known_error": "These weren't checked against measurements, and defect levels in a quenched cell's gap can inflate them. In 99 chalcogenide cells the electronic constant was a median 6% above that of a method in VASP, and the static one 9%. In this cell, the program warned that the k-points may be too few for this response.", "electronic_dielectric_constant": 11.9, "static_dielectric_constant": 26.2, "mean_born_charges_e": {"Ge": 2.24, "Sb": 1.7, "Se": -1.86}}, "run_times": ["r²SCAN+rVV10 relaxation, perturbation theory with a field and Allen–Feldman sums in our DFT code (98 atoms): 1,148 s on 16 vCPUs (AMD EPYC)."]}